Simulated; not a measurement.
{"formula": "Na2WTe4O12", "space_group": "C2/c", "property": "phonon spectrum", "method": {"name": "harmonic phonons by finite displacements in r²SCAN", "program": "The DFT code for the forces and phonopy 4.13 for the interpolation, with our own scripts for the force constants and sums", "known_error": "In our tests of r²SCAN on insulators without moments, the highest optical frequency at Γ, without any longitudinal shift, was typically 1.3% from the measured one (91 crystals) and the entropy at 298 K 1.2% (62), with nine in ten within about 6 and 4%, but one soft polar mode was 30% too low."}, "notes": ["The force constants are from frozen waves at 6 distinct wavevectors, on a superlattice that is at least 11 Å across.", "The LO–TO splitting is from Born charges and ε∞ found by perturbation theory with r²SCAN.", "The optical frequencies at Γ are without the shift of the longitudinal modes.", "The sums over the modes are given whether or not the crystal survives to each temperature, and leave out anharmonicity and thermal expansion.", "An instability between the calculated wavevectors could be missed, as could a weak one to a uniform strain.", "The Debye temperature is that of a Debye spectrum with the same mean frequency, and can lie far from the usual one, which rests on the sound waves.", "The dispersion's lines are in the reciprocal axes of the conventional cell, and run from Γ up to the wave that doubles the primitive cell. A point with * is interpolated, which is least sure for the lowest branches, and can make a real mode imaginary. At ζ = 0 the longitudinal modes have their shift for that direction. Only the lowest and the highest modes are listed, and … stands for the rest.", "Wavevectors q are in the reciprocal axes of the conventional cell.", "The values leave out spin–orbit coupling.", "The remaining notes are on the crystal's structure and ground state.", "In a wide-gap oxide of Ti, V, Nb, Ta, Mo or W, the gap in r²SCAN is typically 0 to 15% below the measured edge of absorption, by our tests."], "structure": {"cell": {"a": 17.386, "b": 5.754, "c": 11.294, "beta": 104.73}, "sites": [["Na", "8f", 0.2117, 0.2347, 0.2661], ["W", "4e", 0, 0.3378, 0.25], ["Te", "8f", 0.0954, 0.2146, 0.5971], ["Te", "8f", 0.1561, 0.3234, 0.936], ["O", "8f", 0.0134, 0.3777, 0.6361], ["O", "8f", 0.0246, 0.1437, 0.1442], ["O", "8f", 0.1092, 0.398, 0.339], ["O", "8f", 0.1596, 0.1484, 0.7533], ["O", "8f", 0.1628, 0.4876, 0.5899], ["O", "8f", 0.2431, 0.0741, 0.0731]], "relaxed_in": "r²SCAN", "starting_structure": "a measured one from the Crystallography Open Database"}, "values": {"has_imaginary_modes": false, "highest_frequency_cm-1": 925, "optical_frequencies_at_gamma_cm-1": [44, 48, 62, 62, 63, 63, 76, 78, 80, 88, 93, 100, 105, 109, 113, 114, 115, 118, 124, 125, 141, 144, 147, 150, 150, 154, 154, 157, 163, 163, 167, 167, 172, 181, 184, 184, 193, 198, 200, 211, 211, 214, 217, 224, 225, 226, 227, 237, 239, 241, 245, 251, 257, 267, 275, 276, 276, 278, 288, 294, 296, 299, 301, 302, 319, 326, 326, 336, 338, 350, 352, 353, 370, 378, 381, 391, 397, 398, 403, 455, 456, 461, 462, 486, 487, 491, 500, 547, 548, 563, 577, 594, 630, 666, 667, 668, 673, 680, 680, 724, 726, 734, 744, 754, 765, 772, 779, 795, 846, 916, 919], "highest_longitudinal_frequency_at_gamma_cm-1": 925, "frequencies_at_zone_boundary_cm-1": {"q = (0, 0, 1/2)": [24, 24, 41, 41, 48, 48, 66, 66, 71, 71, 80, 80, 97, 97, 105, 105, 107, 107, 119, 119, 126, 126, 131, 131, 148, 148, 151, 151, 156, 156, 162, 162, 166, 166, 176, 176, 182, 182, 198, 198, 202, 202, 210, 210, 216, 216, 219, 219, 223, 223, 230, 230, 245, 245, 256, 256, 277, 277, 283, 283, 289, 289, 294, 294, 300, 300, 324, 324, 329, 329, 341, 341, 351, 351, 373, 373, 380, 380, 394, 394, 401, 401, 459, 459, 464, 464, 487, 487, 497, 497, 555, 555, 579, 579, 635, 635, 667, 667, 673, 673, 680, 680, 727, 727, 740, 740, 759, 759, 777, 777, 844, 844, 917, 917], "q = (1, 0, 1/2)": [36, 36, 48, 48, 53, 53, 55, 55, 69, 69, 89, 89, 95, 95, 98, 98, 111, 111, 114, 114, 122, 122, 138, 138, 143, 143, 145, 145, 149, 149, 160, 160, 165, 165, 179, 179, 187, 187, 192, 192, 201, 201, 201, 201, 214, 214, 223, 223, 228, 228, 232, 232, 239, 239, 259, 259, 273, 273, 282, 282, 288, 288, 298, 298, 305, 305, 322, 322, 328, 328, 340, 340, 348, 348, 362, 362, 380, 380, 394, 394, 398, 398, 454, 454, 463, 463, 484, 484, 497, 497, 558, 558, 580, 580, 622, 622, 664, 664, 681, 681, 695, 695, 728, 728, 744, 744, 759, 759, 781, 781, 836, 836, 919, 919], "q = (1, 0, 0)": [38, 39, 39, 43, 54, 58, 60, 62, 71, 76, 79, 85, 85, 92, 104, 104, 113, 114, 119, 122, 123, 130, 134, 137, 138, 140, 142, 149, 150, 151, 151, 160, 164, 166, 172, 176, 180, 184, 191, 191, 198, 200, 200, 216, 218, 220, 222, 223, 224, 227, 231, 234, 245, 247, 251, 266, 270, 272, 278, 285, 290, 295, 298, 299, 300, 301, 304, 324, 329, 333, 338, 342, 346, 352, 357, 366, 378, 381, 389, 396, 399, 406, 454, 459, 460, 465, 478, 489, 493, 500, 546, 556, 562, 590, 623, 630, 665, 669, 670, 678, 690, 718, 732, 739, 746, 749, 754, 764, 772, 784, 809, 844, 916, 920], "q = (1/2, 1/2, 0)": [42, 47, 49, 55, 55, 62, 63, 66, 75, 79, 82, 85, 97, 100, 106, 108, 113, 118, 118, 119, 120, 125, 130, 136, 136, 140, 141, 149, 156, 157, 158, 167, 168, 170, 172, 178, 188, 190, 192, 195, 197, 203, 203, 208, 209, 210, 220, 221, 226, 232, 236, 237, 243, 248, 251, 253, 258, 267, 273, 274, 285, 292, 298, 307, 311, 313, 314, 330, 335, 337, 339, 341, 348, 355, 358, 365, 367, 371, 390, 393, 398, 398, 455, 456, 460, 463, 487, 495, 502, 503, 549, 551, 574, 574, 606, 611, 660, 663, 674, 678, 678, 682, 722, 724, 732, 738, 740, 749, 788, 816, 818, 841, 916, 920], "q = (1/2, 1/2, 1/2)": [42, 48, 50, 55, 58, 60, 63, 69, 73, 76, 82, 87, 99, 100, 104, 105, 106, 113, 118, 122, 123, 131, 131, 133, 140, 141, 142, 145, 155, 159, 162, 167, 168, 172, 173, 179, 181, 193, 194, 194, 200, 203, 203, 207, 210, 212, 214, 218, 220, 227, 227, 241, 244, 248, 248, 256, 261, 270, 277, 279, 282, 291, 295, 299, 313, 318, 323, 325, 332, 336, 344, 345, 354, 356, 358, 359, 367, 369, 393, 394, 395, 396, 456, 458, 459, 464, 492, 497, 498, 502, 559, 560, 562, 577, 587, 631, 648, 670, 672, 674, 680, 683, 719, 729, 730, 736, 742, 750, 795, 796, 835, 836, 918, 918]}, "dispersion_cm-1": {"(ζ, 0, 0)": {"ζ = 0": [0, 0, 0, 44, 62, 62, 62, 63, 66, 76, 77, 80, 88, 100, 104, 108, 109, "…", 784, 809, 846, 916, 919], "ζ = 1/2*": [20, 21, 39, 49, 55, 56, 59, 60, 67, 75, 78, 86, 87, 103, 104, "…", 784, 809, 845, 916, 919], "ζ = 1": [38, 39, 39, 43, 54, 58, 60, 62, 71, 76, 79, 85, 85, 92, 104, 104, "…", 784, 809, 844, 916, 920]}, "(0, ζ, 0)": {"ζ = 0": [0, 0, 0, 44, 48, 62, 62, 63, 64, 76, 77, 83, 88, 93, 100, 105, 109, "…", 795, 818, 846, 916, 925], "ζ = 1/2*": [40, 44, 53, 54, 59, 63, 64, 69, 73, 75, 81, 84, 98, 98, 103, "…", 816, 818, 841, 916, 920], "ζ = 1": [38, 39, 39, 43, 54, 58, 60, 62, 71, 76, 79, 85, 85, 92, 104, 104, "…", 784, 809, 844, 916, 920]}, "(0, 0, ζ)": {"ζ = 0": [0, 0, 0, 44, 62, 62, 62, 63, 75, 76, 77, 80, 88, 100, 102, 109, 111, "…", 780, 842, 846, 916, 919], "ζ = 1/4*": [13, 15, 26, 42, 56, 61, 61, 65, 70, 71, 82, 84, 92, 98, 103, "…", 779, 843, 846, 916, 918], "ζ = 1/2": [24, 24, 41, 41, 48, 48, 66, 66, 71, 71, 80, 80, 97, 97, 105, 105, 107, 107, 119, 119, 126, 126, 131, 131, 148, 148, 151, 151, 156, 156, "…", 740, 740, 759, 759, 777, 777, 845, 845, 917, 917]}}, "density_of_states": {"bin_width_cm-1": 50, "percent_of_modes": [3, 9, 12, 11, 12, 8, 8, 8, 0, 6, 1, 3, 2, 5, 4, 3, 2, 0, 2]}, "mean_frequency_cm-1": 332, "mean_frequency_by_element_cm-1": {"Na": 176, "W": 190, "Te": 178, "O": 421}, "debye_temperature_of_the_mean_frequency_K": 637, "widest_gap_cm-1": 58, "branch_groups": [{"branches": 78, "range_cm-1": [0, 382], "kinetic_energy_percent": {"O": 50, "Te": 28, "Na": 15}}, {"branches": 4, "range_cm-1": [388, 409], "kinetic_energy_percent": {"O": 97}}, {"branches": 8, "range_cm-1": [453, 515], "kinetic_energy_percent": {"O": 89}}, {"branches": 22, "range_cm-1": [545, 857], "kinetic_energy_percent": {"O": 93}}, {"branches": 2, "range_cm-1": [915, 925], "kinetic_energy_percent": {"O": 96}}], "zero_point_energy_meV_per_atom": 61.7, "vibrational_free_energy_meV_per_atom": {"50 K": 61, "100 K": 59, "200 K": 47, "298 K": 27, "600 K": -71, "1000 K": -257}, "vibrational_entropy_J_per_K_mol_atoms": {"50 K": 2.4, "100 K": 7.0, "200 K": 16.0, "298 K": 23.2, "600 K": 38.3, "1000 K": 50.5}, "isochoric_heat_capacity_J_per_K_mol_atoms": {"50 K": 4.2, "100 K": 9.6, "200 K": 16.2, "298 K": 19.6, "600 K": 23.2, "1000 K": 24.3}, "isochoric_specific_heat_at_298_K_J_per_g_K": 0.399, "mean_on_site_force_constant_N_per_m": {"Na": 47, "W": 749, "Te": 421, "O": 215}, "rms_displacement_along_one_axis_at_298_K_Å": {"Na": 0.135, "W": 0.088, "Te": 0.096, "O": 0.116}, "rms_displacement_along_one_axis_at_0_K_Å": {"Na": 0.07, "W": 0.031, "Te": 0.036, "O": 0.062}, "rms_displacement_by_axis_at_298_K_Å": {"Na": {"a": 0.117, "b": 0.122, "c": 0.154}, "W": {"a": 0.091, "b": 0.08, "c": 0.096}, "Te": {"a": 0.091, "b": 0.101, "c": 0.093}, "O": {"a": 0.112, "b": 0.119, "c": 0.119}}}, "ground_state": {"method": "r²SCAN", "program": "dft", "energy_above_hull_meV_per_atom": 0, "magnetic_order": "none"}, "notes_on_the_results": {"notes": ["The zone's boundary is listed only where a wave doubles the cell. The softest mode there has 50% of its kinetic energy on Te, 25% on W and 21% on O."]}, "run_times": {"this_property": ["r²SCAN single point, 262 runs: from 10 s (38 atoms, 48 k-points) to 2.3 min (76 atoms, 24 k-points) on 16 vCPUs, summing to 4.5 h.", "r²SCAN DFPT permittivity and Born charges with their ground state (38 atoms, 25 k-points, further k-points of its own for the field's response): 20 s on 16 vCPUs (AMD EPYC).", "phonopy, phonon spectrum and thermal properties from given force constants (38 atoms): 19 s on 4 vCPUs (AMD EPYC).", "phonopy, phonon density of states from given force constants (38 atoms): 8 s on 4 vCPUs (AMD EPYC).", "phonopy, phonon dispersion from given force constants (38 atoms): 2 s on 4 vCPUs (AMD EPYC).", "Together these used 72 vCPU-hours."]}}